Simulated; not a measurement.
{"material": "amorphous SiO₂/largely crystalline HfO₂ with an oxide layer of 75% Pm and 25% Sn", "family": "dipole layers between amorphous silica and largely crystalline hafnia", "design": {"dopant": "Sn", "codopant": "Pm", "share": 75}, "added_cations_1e14_per_cm2": {"Pm": 5.44, "Sn": 1.81}, "method": "Learned potentials made this structure. NEP89 quenched the two films, and PET-MAD relaxed them, and then, with every mass set to 25 u, melted the middle of the stack at 5000 K, held it at 3200 K for 4.5 ps, cooled it to 1400 K in 9 ps and then to 100 K, and relaxed it. r²SCAN in our DFT code at 500 eV (PAW, Γ point, dipole correction) then relaxed it for up to 12 steps, towards 0.12 eV/Å. Atoms tagged 0 stayed where the potentials put them, and those tagged 2 moved as one body. The undoped stacks' and crystalline oxides' values were calculated beforehand in our DFT code, with the same PAW files. A threshold shift is the vacuum step of a blank, which is the same stack with a layer of HfO₂, less this stack's. The learned potential is poor for open 4f shells, so it melted La in place of Pm, and only the DFT relaxation tells the two apart. There Pm is trivalent, with its 4f electrons held in the core, so their levels are left out of the gap.", "check_against_measurements": "This method missed its check: for six elements, differences between mean shifts were 0.32 V off, where 0.25 was allowed and predicting no change gives 0.44. That supports a large change's direction, and not its size. The other quantities are unchecked. No measured shift was compared for Pm. No measured shift was compared for Sn.", "limits": "There is no silicon channel, gate metal or fixed charge, and the layer was put at the interface by hand. The potentials have no explicit long-range electrostatics. PET-MAD's energies favour large dipoles more than r²SCAN's do, so it probably exaggerates differences between layers. The slab's free faces can set its gap. The melt's height is fixed by an assumed volume for each oxide, which the added thickness mostly repeats.", "note": "This is one small glass. Its step scatters from glass to glass by 0.6 to 1.2 V, depending on the layer, so only the mean of many is a prediction. A state's shares are as our DFT code divides it among the atoms, and another division would give other shares.", "caution": "Some of these results are doubtful; see the notes after them.", "zero_of_the_shifts": "The blank only adds HfO₂ to HfO₂, which should shift nothing, yet its vacuum step lies 0.26 ± 0.05 V from that of the stack with no layer, for an unknown cause. So the zero of these shifts is unsure by about that much, and those from the blank were mostly more negative than the measured ones.", "threshold_shift_of_all_cells_V": {"mean": -0.425, "standard_error": 0.08, "cells": 123, "mean_from_the_stack_with_no_layer": -0.168}, "r2SCAN": {"vacuum_step_hafnia_less_silica_eV": -1.62, "slab_gap_eV": 3.046, "highest_filled_state_shares": {"Si": 0.04, "O": 0.95, "Hf": 0.0, "Pm": 0.01, "Sn": 0.0}, "lowest_empty_state_shares": {"Si": 0.02, "O": 0.59, "Hf": 0.09, "Pm": 0.04, "Sn": 0.27}, "threshold_shift_V": -0.245, "largest_force_left_eV_per_angstrom": 0.083, "dopants": {"Pm": {"effective_coordination_number": 5.09, "oxygen_bond_angstrom": 2.36, "share_of_its_oxygens_on_Si": 0.52, "share_of_its_oxygens_on_Hf": 0.48}, "Sn": {"effective_coordination_number": 4.74, "oxygen_bond_angstrom": 2.017, "share_of_its_oxygens_on_Si": 0.2, "share_of_its_oxygens_on_Hf": 0.6}}, "Si_O_Si_bridges": 41, "oxygens_on_one_Si": 14, "O_O_bonds": 0}, "structure_from_the_learned_potentials": {"cell_angstrom": [10.5, 10.5, 29.0], "elements": "Si O O O O Si O Si O O O O O O O O Si O O O O Si Si O Si Si Si Si O O O O O O O O O Si O O O Si Si O O O Si O Si Si Si Si O O Si O O O O O O O Si Si O O Si Si O Si O O O O O O O Hf O O O O O O Hf Hf Hf Hf Hf Hf Hf O O Hf Hf Hf Hf Hf Hf Hf Hf Hf Hf O O O O O Hf O O O Hf O O Hf O O O O O O O O O O O O O Hf O O Hf O O O O O Hf O O O O O O O Pm O O Pm Pm O Pm O O O O O Pm O Sn O Sn Pm O", "tags": "000001100110010111111111100010001000000110111110011101001001010011111110221112121112121112222121111112212212211121221112221222122211222211122112111111111111111111111", "positions_angstrom": [[9.438, 1.567, 7.193], [3.667, 6.087, 7.352], [10.252, 8.343, 5.572], [7.912, 2.169, 7.346], [0.241, 3.894, 8.474], [2.305, 8.288, 12.758], [8.958, 7.068, 13.385], [0.986, 3.529, 7.1], [6.335, 0.138, 7.107], [6.775, 6.207, 11.905], [5.229, 10.242, 13.504], [3.45, 8.221, 8.875], [4.907, 9.695, 5.215], [5.178, 0.321, 10.938], [9.073, 8.654, 8.071], [4.383, 3.536, 13.484], [1.684, 5.675, 11.747], [6.746, 2.503, 11.424], [0.501, 5.242, 10.728], [3.215, 7.79, 13.968], [3.072, 9.601, 12.139], [6.175, 7.2, 10.72], [8.383, 2.392, 11.33], [2.052, 7.224, 11.556], [9.937, 4.795, 9.589], [6.342, 1.71, 7.462], [2.511, 9.424, 8.285], [1.383, 8.343, 5.776], [8.962, 9.699, 12.828], [2.467, 2.821, 7.223], [5.47, 8.047, 7.156], [5.261, 2.635, 6.646], [8.965, 2.363, 12.84], [9.355, 0.16, 6.412], [1.267, 4.969, 6.426], [10.402, 2.577, 6.337], [9.43, 6.233, 8.812], [3.481, 10.419, 5.627], [10.253, 1.352, 8.587], [2.008, 10.268, 9.493], [5.315, 6.569, 9.465], [2.72, 5.62, 6.106], [1.395, 4.949, 14.787], [8.975, 3.654, 10.357], [5.891, 1.916, 8.997], [5.349, 8.336, 11.512], [3.483, 3.375, 12.175], [7.583, 8.795, 5.827], [6.082, 9.27, 6.292], [5.539, 1.839, 10.549], [4.717, 9.742, 12.056], [8.981, 7.776, 9.381], [2.229, 6.995, 5.342], [2.132, 2.486, 12.373], [9.071, 9.065, 6.483], [2.196, 9.582, 5.057], [6.543, 7.353, 14.316], [1.453, 8.596, 7.382], [3.56, 4.339, 5.439], [7.49, 7.75, 9.969], [3.37, 10.364, 7.267], [9.747, 8.735, 10.495], [4.518, 7.212, 8.164], [3.714, 2.834, 6.126], [8.526, 0.826, 10.741], [7.484, 4.956, 14.238], [9.703, 8.489, 13.688], [7.437, 6.361, 13.402], [1.188, 5.449, 13.274], [9.536, 10.158, 11.299], [4.192, 2.692, 10.849], [3.457, 1.497, 5.196], [0.232, 9.823, 21.917], [3.737, 2.049, 22.125], [9.06, 0.567, 19.74], [8.96, 1.88, 15.999], [5.332, 7.106, 16.716], [7.236, 0.576, 23.505], [5.005, 4.052, 17.837], [7.231, 9.822, 21.918], [7.202, 8.363, 18.355], [2.469, 4.172, 17.962], [1.924, 3.541, 20.23], [5.483, 6.983, 23.936], [7.18, 4.431, 19.831], [3.735, 0.575, 23.504], [8.988, 1.752, 18.033], [7.206, 10.015, 19.732], [1.948, 6.126, 17.295], [1.984, 8.414, 22.401], [8.984, 3.167, 22.421], [8.982, 4.541, 23.89], [1.985, 1.726, 23.941], [0.344, 9.948, 19.822], [5.484, 8.413, 22.401], [0.008, 4.533, 19.846], [5.652, 2.108, 18.058], [1.824, 2.26, 18.48], [5.08, 7.536, 18.691], [3.928, 4.576, 19.483], [3.699, 10.268, 19.804], [7.233, 5.833, 23.515], [3.733, 5.834, 23.515], [5.47, 8.711, 20.308], [8.983, 6.982, 23.936], [5.482, 9.788, 23.868], [1.887, 0.862, 19.971], [1.982, 4.541, 23.89], [5.485, 3.165, 22.422], [2.828, 5.249, 15.498], [5.727, 5.853, 19.698], [0.484, 0.718, 17.793], [0.233, 5.832, 23.514], [0.396, 6.141, 18.618], [3.732, 4.573, 21.936], [0.235, 0.576, 23.504], [6.511, 9.72, 15.818], [7.598, 3.353, 18.114], [10.316, 8.817, 18.112], [0.233, 4.574, 21.934], [5.483, 4.541, 23.889], [7.234, 4.575, 21.935], [2.0, 8.829, 20.257], [0.234, 2.051, 22.125], [8.987, 9.786, 23.869], [1.982, 6.982, 23.934], [5.487, 3.284, 20.22], [3.734, 7.297, 22.119], [0.233, 7.296, 22.118], [8.984, 8.412, 22.401], [8.362, 6.523, 16.875], [8.957, 3.315, 20.352], [1.986, 3.165, 22.421], [8.985, 1.725, 23.943], [7.233, 7.296, 22.118], [7.236, 2.051, 22.127], [3.669, 1.518, 18.196], [10.45, 3.281, 18.222], [9.079, 7.316, 18.663], [5.487, 1.726, 23.943], [1.985, 9.788, 23.869], [8.746, 5.76, 19.847], [9.028, 8.578, 20.287], [3.729, 9.822, 21.916], [5.794, 2.254, 16.011], [4.047, 9.219, 18.153], [4.044, 9.18, 15.516], [9.575, 8.935, 15.279], [0.431, 5.777, 15.841], [7.054, 1.003, 14.529], [0.617, 1.462, 13.753], [0.77, 8.604, 13.312], [1.475, 1.762, 9.974], [5.536, 0.696, 19.804], [3.361, 6.43, 18.822], [3.003, 4.794, 11.507], [1.866, 0.06, 15.312], [0.757, 3.47, 14.933], [9.072, 4.29, 15.855], [0.395, 0.458, 11.607], [7.121, 7.915, 16.172], [7.235, 0.729, 18.007], [0.704, 9.491, 16.465], [5.092, 4.524, 15.414], [2.049, 8.021, 16.651]]}, "structure_after_r2SCAN": {"cell_angstrom": [10.5, 10.5, 29.0], "elements": "Si O O O O Si O Si O O O O O O O O Si O O O O Si Si O Si Si Si Si O O O O O O O O O Si O O O Si Si O O O Si O Si Si Si Si O O Si O O O O O O O Si Si O O Si Si O Si O O O O O O O Hf O O O O O O Hf Hf Hf Hf Hf Hf Hf O O Hf Hf Hf Hf Hf Hf Hf Hf Hf Hf O O O O O Hf O O O Hf O O Hf O O O O O O O O O O O O O Hf O O Hf O O O O O Hf O O O O O O O Pm O O Pm Pm O Pm O O O O O Pm O Sn O Sn Pm O", "tags": "000001100110010111111111100010001000000110111110011101001001010011111110221112121112121112222121111112212212211121221112221222122211222211122112111111111111111111111", "positions_angstrom": [[9.438, 1.567, 7.193], [3.667, 6.087, 7.352], [10.252, 8.343, 5.572], [7.912, 2.169, 7.346], [0.241, 3.894, 8.474], [2.257, 8.312, 12.527], [8.992, 7.007, 13.081], [0.986, 3.529, 7.1], [6.335, 0.138, 7.107], [6.745, 6.099, 11.742], [5.116, 10.343, 13.282], [3.45, 8.221, 8.875], [4.907, 9.695, 5.215], [5.179, 0.228, 10.698], [9.073, 8.654, 8.071], [4.242, 3.618, 13.282], [1.668, 5.698, 11.544], [6.618, 2.439, 11.43], [0.391, 5.204, 10.701], [3.193, 7.838, 13.726], [3.023, 9.612, 11.897], [6.16, 7.169, 10.638], [8.261, 2.384, 11.209], [2.013, 7.243, 11.321], [9.867, 4.774, 9.544], [6.342, 1.71, 7.462], [2.511, 9.424, 8.285], [1.383, 8.343, 5.776], [8.875, 9.716, 12.663], [2.467, 2.821, 7.223], [5.47, 8.047, 7.156], [5.261, 2.635, 6.646], [8.839, 2.349, 12.72], [9.355, 0.16, 6.412], [1.267, 4.969, 6.426], [10.402, 2.577, 6.337], [9.43, 6.233, 8.812], [3.481, 10.419, 5.627], [10.253, 1.352, 8.587], [1.996, 10.274, 9.478], [5.322, 6.514, 9.405], [2.72, 5.62, 6.106], [1.358, 4.993, 14.579], [8.836, 3.658, 10.262], [5.902, 2.0, 8.972], [5.319, 8.286, 11.436], [3.35, 3.401, 11.991], [7.583, 8.795, 5.827], [6.082, 9.27, 6.292], [5.454, 1.792, 10.476], [4.661, 9.721, 11.859], [8.974, 7.766, 9.362], [2.229, 6.995, 5.342], [1.952, 2.594, 12.197], [9.071, 9.065, 6.483], [2.196, 9.582, 5.057], [6.63, 7.513, 13.962], [1.453, 8.596, 7.382], [3.56, 4.339, 5.439], [7.479, 7.768, 9.935], [3.37, 10.364, 7.267], [9.746, 8.753, 10.443], [4.518, 7.212, 8.164], [3.714, 2.834, 6.126], [8.41, 0.834, 10.594], [7.399, 5.018, 14.117], [9.652, 8.467, 13.426], [7.451, 6.366, 13.19], [1.239, 5.503, 13.082], [9.465, 10.206, 11.159], [4.049, 2.554, 10.756], [3.457, 1.497, 5.196], [0.146, 9.915, 21.478], [3.65, 2.142, 21.686], [8.986, 0.652, 19.329], [8.876, 1.939, 15.606], [5.264, 7.237, 16.283], [7.149, 0.669, 23.067], [4.892, 4.164, 17.424], [7.144, 9.915, 21.48], [7.147, 8.478, 17.953], [2.36, 4.31, 17.658], [1.824, 3.589, 19.84], [5.396, 7.076, 23.498], [7.119, 4.542, 19.386], [3.648, 0.668, 23.066], [8.91, 1.846, 17.635], [7.127, 10.125, 19.315], [1.902, 6.289, 16.973], [1.897, 8.506, 21.963], [8.898, 3.26, 21.982], [8.895, 4.634, 23.452], [1.898, 1.819, 23.502], [0.277, 10.054, 19.395], [5.397, 8.506, 21.962], [-0.057, 4.614, 19.416], [5.553, 2.223, 17.656], [1.748, 2.362, 18.054], [5.029, 7.639, 18.259], [3.846, 4.698, 19.101], [3.626, 10.37, 19.365], [7.146, 5.926, 23.077], [3.646, 5.926, 23.076], [5.38, 8.816, 19.875], [8.896, 7.075, 23.498], [5.396, 9.88, 23.429], [1.811, 0.959, 19.536], [1.895, 4.634, 23.451], [5.398, 3.258, 21.983], [2.795, 5.307, 15.275], [5.682, 5.959, 19.245], [0.392, 0.814, 17.391], [0.146, 5.925, 23.076], [0.344, 6.267, 18.287], [3.645, 4.666, 21.497], [0.148, 0.669, 23.066], [6.426, 9.838, 15.499], [7.548, 3.509, 17.639], [10.268, 8.897, 17.725], [0.146, 4.667, 21.496], [5.397, 4.634, 23.451], [7.147, 4.668, 21.496], [1.921, 8.92, 19.821], [0.147, 2.144, 21.687], [8.9, 9.878, 23.43], [1.896, 7.075, 23.496], [5.423, 3.39, 19.775], [3.647, 7.39, 21.681], [0.146, 7.389, 21.679], [8.897, 8.505, 21.963], [8.27, 6.575, 16.552], [8.877, 3.387, 19.901], [1.899, 3.258, 21.982], [8.898, 1.818, 23.504], [7.147, 7.389, 21.68], [7.149, 2.144, 21.688], [3.584, 1.621, 17.76], [10.358, 3.401, 17.759], [9.028, 7.399, 18.283], [5.4, 1.818, 23.505], [1.898, 9.881, 23.431], [8.686, 5.842, 19.455], [8.93, 8.676, 19.872], [3.642, 9.914, 21.478], [5.723, 2.383, 15.627], [4.008, 9.34, 17.706], [3.998, 9.284, 15.196], [9.482, 8.874, 15.023], [0.366, 5.852, 15.576], [6.958, 1.11, 14.23], [0.46, 1.598, 13.571], [0.721, 8.607, 13.089], [1.453, 1.745, 9.924], [5.44, 0.807, 19.405], [3.312, 6.562, 18.471], [2.955, 4.792, 11.211], [1.767, 0.166, 14.931], [0.676, 3.537, 14.738], [9.032, 4.382, 15.629], [0.284, 0.559, 11.494], [7.1, 8.048, 15.815], [7.145, 0.868, 17.635], [0.637, 9.568, 16.074], [5.038, 4.604, 15.108], [2.021, 8.158, 16.287]]}, "notes_on_the_results": {"known_limit": "Where our DFT code holds a lanthanide's 4f shell in the core, it uses pslibrary's PAW files with an added f projector. That projector was set by agreement with VASP, so a repeat in VASP isn't wholly independent. "}, "run_times": ["melt and quench of 2 cells with the learned potential PET-MAD, 64 runs (165 atoms): 2,199 to 6,314 s each on 4 vCPUs (AMD EPYC, Intel Xeon).", "r²SCAN relaxation in our DFT code, 126 runs (165 atoms): 157 to 1,215 s each on 16 vCPUs (AMD EPYC, Intel Xeon).", "HSE06 single point in our DFT code, 4 runs (165 atoms): 413 to 1,012 s each on 16 vCPUs (AMD EPYC, Intel Xeon)."]}